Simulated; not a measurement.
{"formula": "CdZnSe2", "space_group": "P-4m2", "property": "point defect", "of": {"defect": "Se on Zn's site"}, "method": {"name": "HSE06 supercell at one k-point, with the atoms held where r²SCAN+rVV10 left them after a search in PBEsol, and corrected for its size", "program": "VASP 6.6.1, with our DFT code for the band gap and the permittivities, and pydefect 0.10.1 for the correction", "known_error": "This sort of defect wasn't checked systematically, but donors' levels deeper than 0.1 eV were 0.3 eV from measured ones on average, and anion vacancies' 0.5 eV."}, "notes": ["Charges from +4 to −2 were calculated, in a supercell of 48 atoms whose images lie 11.0 Å apart. There, at one mean-value k-point, away from Γ, VASP relaxed 22 defect structures with PBEsol, and then, with r²SCAN+rVV10, the best at each charge that the defect held. A relaxation stops, often at its first step in the second functional, once it is predicted to gain under 4 meV more in the first or 8 meV in the second, and that gain is counted. One that runs out of steps may have up to 50 meV left. The size correction (after Kumagai and Oba) uses a static permittivity of 9.6 to 9.8 by axis.", "Only the nearest neighbours are listed, so longer bonds may be left out.", "The remaining notes are on the crystal's structure and ground state.", "The gap in r²SCAN+rVV10 is typically 20 to 30% too narrow, by our tests."], "caution": "Some of these results are doubtful; see the notes after them.", "values": {"host_band_gap_eV": 1.84, "stable_charges": [2, 1, 0, -2], "further_charges_may_be_stable": true, "transition_levels": [{"charges": "+2/+1", "above_valence_band_eV": 0.09, "below_conduction_band_eV": 1.75}, {"charges": "+1/0", "above_valence_band_eV": 0.44, "below_conduction_band_eV": 1.4}, {"charges": "0/-2", "above_valence_band_eV": 1.62, "below_conduction_band_eV": 0.22}]}, "structure": {"cell": {"a": 4.125, "c": 5.939}, "sites": [["Cd", "1a", 0, 0, 0], ["Zn", "1c", 0.5, 0.5, 0.5], ["Se", "2g", 0, 0.5, 0.2739]], "relaxed_in": "r²SCAN+rVV10", "starting_structure": "a calculated one from the Materials Project"}, "ground_state": {"method": "r²SCAN+rVV10", "program": "our DFT code", "energy_above_hull_meV_per_atom": 14, "magnetic_order": "none"}, "notes_on_the_results": {"notes": ["VASP then ran HSE06 on five of the defect's structures and on the perfect cell, with the atoms held. Those are the states that were stable in r²SCAN or might become so, and the hybrid hasn't tested any other charge. The valence-band top is the perfect cell's highest level, moved by r²SCAN's step from its k-point to the true top, and the gap of 1.8 eV is HSE06's by our DFT code.", "As the Fermi level rises through the gap, the defect's charge goes from +2 to +1, then 0, then −2. (+2/+1) lies 0.09 eV above the valence-band top and 1.75 eV below the conduction-band bottom. (+1/0) lies 0.44 eV above the valence-band top and 1.40 eV below the conduction-band bottom. (0/−2) lies 1.62 eV above the valence-band top and 0.22 eV below the conduction-band bottom. It takes more than one electron at once, but there the charge −1 lies 0.08 eV higher, so near that a negative U isn't shown.", "Counting from the valence-band top, the study from r²SCAN+rVV10's energies, in the same gap, has (+2/+1) at 0.04 eV; (+1/0) at 0.45 eV; (0/−2) at 1.48 eV.", "At a charge of +2, it has 4 Se at 2.55 to 2.59 Å, where Zn had 4 Se at 2.46 Å. At a charge of +1, with one unpaired electron and 80% of the atoms' spin on two Se, it has 3 Se at 2.47 to 2.60 Å, where Zn had 4 Se at 2.46 Å (of which 1 Se is now 3.04 Å away), and lies 0.5 Å off the site. At a charge of 0, it has 3 Se at 2.47 to 2.61 Å, where Zn had 4 Se at 2.46 Å (of which 1 Se is now 3.35 Å away), and lies 0.9 Å off the site. At a charge of −2, it has 2 Se at 2.52 to 2.89 Å and 2 Cd at 2.69 to 2.73 Å, where Zn had 4 Se at 2.46 Å (of which 2 Se are now 3.47 to 3.53 Å away), and lies 1.7 Å off the site, and one Se atom has moved 1.4 Å away from the defect's site.", "That near the valence-band top, and at so high a charge, (+2/+1) may not lie in the gap at all, given the error of the correction for the cell's size. That near the conduction-band bottom, and at so high a charge, (0/−2) may not lie in the gap at all, given the error of the correction for the cell's size.", "The remaining notes are on the crystal's structure and ground state.", "Another structure of this formula, one built by analogy in space group I-42d, lies 10 meV per atom below the crystal."]}, "run_times": {"this_property": ["Our DFT code, r²SCAN single point, 2 runs (4 atoms): 8 s (96 k-points) and 8 s (392 k-points) on 4 vCPUs (AMD EPYC).", "Our DFT code, r²SCAN single point with band energies, 3 runs (4 atoms): from 6 s (96 k-points, bands at 3 k-points) to 13 s (245 k-points, bands at 4 k-points) on 4 vCPUs, summing to 28 s.", "Our DFT code, HSE06 single point (4 atoms, 245 k-points): 20 s on 16 vCPUs (AMD EPYC).", "Our DFT code, r²SCAN DFPT Γ-point phonons, permittivity and Born charges with their ground state (4 atoms, 216 k-points, 1,000-point k-mesh for the density and further k-points of its own for the field's response): 3.3 min on 4 vCPUs (Intel Xeon).", "pydefect, finite-size charge corrections, 25 runs: 2 to 3 s each on 4 vCPUs (AMD EPYC), summing to 62 s.", "Its runs, timed or not, include those on the perfect crystal, and the semilocal search for the defect's structures."]}}